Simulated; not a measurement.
{"formula": "SrNb6O16", "space_group": "Amm2", "property": "Bader charges", "method": {"name": "r²SCAN, with Bader's analysis of the density", "program": "our DFT code", "known_error": "In our tests on over 100 crystals, our DFT code's and VASP's mean charges of an element differed by 0.01 e in the median, and by about 0.3 e at most, in perchlorates, where our DFT code's match a calculation with all the electrons."}, "notes": ["Sites are numbered by element in the order of the structure's list, and are given only where an element's atoms differ by 0.05 e or more.", "A Bader charge is not an oxidation state: in a salt it's usually smaller, and in an alloy it also counts how the atoms share the space.", "Our own script averages the atoms' charges, and gives any maximum of the density on a bond between two like atoms of a non-metal or metalloid to those atoms.", "The remaining notes are on the crystal's structure and ground state.", "The gap in r²SCAN is typically 20 to 30% too narrow, by our tests."], "structure": {"cell": {"a": 3.862, "b": 10.361, "c": 14.839}, "sites": [["Sr", "2a", 0, 0, -0.0005], ["Nb", "2b", 0.5, 0, 0.1914], ["Nb", "2b", 0.5, 0, 0.4051], ["Nb", "4e", 0.5, 0.1817, 0.8368], ["Nb", "4e", 0.5, 0.1868, 0.5837], ["O", "2a", 0, 0, 0.1747], ["O", "2a", 0, 0, 0.396], ["O", "2b", 0.5, 0, 0.5417], ["O", "2b", 0.5, 0, 0.8864], ["O", "4d", 0, 0.1716, 0.86], ["O", "4d", 0, 0.186, 0.5861], ["O", "4e", 0.5, 0.1242, 0.2879], ["O", "4e", 0.5, 0.1277, 0.0844], ["O", "4e", 0.5, 0.1483, 0.7145], ["O", "4e", 0.5, 0.1926, 0.4451]], "relaxed_in": "r²SCAN", "starting_structure": "a calculated one from the Materials Project"}, "values": {"mean_charges_e": {"Sr": 1.66, "Nb": 2.91, "O": -1.2}, "charges_of_unlike_sites_e": {"Nb1": 2.92, "Nb2": 2.88, "Nb3": 2.9, "Nb4": 2.94, "O1": -1.2, "O2": -1.13, "O3": -1.22, "O4": -1.28, "O5": -1.19, "O6": -1.16, "O7": -1.2, "O8": -1.27, "O9": -1.11, "O10": -1.22}, "mean_basin_volumes_Å3": {"Sr": 16.1, "Nb": 9.0, "O": 14.1}}, "ground_state": {"method": "r²SCAN", "program": "our DFT code", "energy_above_hull_meV_per_atom": 19, "magnetic_order": "none"}, "run_times": {"this_property": ["Our DFT code, r²SCAN single point with Bader charges (23 atoms, 128 k-points): 35 s on 4 vCPUs (AMD EPYC)."]}}